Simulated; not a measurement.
{"formula": "MgGa2SiN4", "space_group": "I-42m", "property": "point defect", "of": {"defect": "Sn on Ga's site"}, "method": {"name": "r²SCAN supercell at one k-point, searched from several starting structures in PBEsol, corrected for its size, and set against HSE06's band edges", "program": "VASP 6.6.1, with our DFT code for the band edges and the permittivity, and pydefect 0.10.1 for the correction", "known_error": "Twenty donors' levels were 0.15 eV from measured ones on average, but the seven deeper than 0.1 eV were 0.4 off and the worst 1.4; formation energies were 0.5 eV off for Schottky and Frenkel pairs, nearly all in halides, and a like calculation of neutral oxygen vacancies was 0.8 eV off."}, "notes": ["Charges from +1 to −1 were calculated, in a supercell of 80 atoms whose images lie 9.6 Å apart. There, at one mean-value k-point, away from Γ, VASP relaxed eleven defect structures with PBEsol, and then, with r²SCAN, the best at each charge that the defect held. A relaxation stops, often at its first step in the second functional, once it is predicted to gain under 4 meV more in the first or 8 meV in the second, and that gain is counted. One that runs out of steps may have up to 50 meV left. The size correction (after Kumagai and Oba) uses a static permittivity of 8.8 to 9.5 by axis.", "The remaining notes are on the crystal's structure and ground state.", "The gap in r²SCAN is typically 20 to 30% too narrow, by our tests."], "caution": "Some of these results are doubtful; see the notes after them.", "values": {"host_band_gap_eV": 4.19, "stable_charges": [1, 0], "further_charges_may_be_stable": true, "transition_levels": [{"charges": "+1/0", "above_valence_band_eV": null, "below_conduction_band_eV": null}], "formation_energy_with_fermi_level_at_valence_band_top_eV": {"+1": -0.63, "0": null, "-1": 7.79}, "formation_energy_with_fermi_level_in_mid_gap_eV": 1.47, "growth_for_these_energies": {"favours_the_defect": "most", "chemical_potentials_from_elements_at_0_K_eV": {"Sn": 0.0, "Ga": -0.28}, "in_equilibrium_with": ["the phases into which the crystal would decompose, in its place", "N₂ gas at 1000 K and 1 bar", "elemental Sn", "solid GaN from the Materials Project"]}, "unpaired_electrons": {"+1": 0, "0": 1}}, "structure": {"cell": {"a": 4.538, "c": 8.505}, "sites": [["Mg", "2a", 0, 0, 0], ["Ga", "4d", 0, 0.5, 0.25], ["Si", "2b", 0, 0, 0.5], ["N", "8i", 0.2211, 0.2211, 0.3793]], "relaxed_in": "r²SCAN", "starting_structure": "a calculated one from the Alexandria database"}, "ground_state": {"method": "r²SCAN", "program": "our DFT code", "energy_above_hull_meV_per_atom": 29, "magnetic_order": "none"}, "notes_on_the_results": {"notes": ["Aligned by the mean electrostatic potential, HSE06's valence-band top lies 0.64 eV below r²SCAN's, and its conduction-band bottom 0.23 eV above r²SCAN's, whose gap is 3.32 eV with the supercell's settings. Unless it is said below, a deep level stays put while those edges move, so its depth changes by that edge's shift.", "It isn't known whether the defect can turn negative.", "At a charge of +1, it has 4 N at 2.04 Å, where Ga had 4 N at 1.95 Å. At a charge of 0 the defect has the localised electron. 27% of its orbital is on one Sn, with 48% in all on four N nearby. The Sn's 4 bonds to N, of 2.04 Å, lengthen by 0.10 Å.", "These energies put the crystal 29 meV per atom above its competing phases of other formulas, which is within the functional's error, so it is taken as level with them, which narrows the chemical potentials' range or fixes them.", "The following capture's numbers are only for information, and aren't settled, since the energy of one of its two charges isn't. At a charge of 0 the defect can capture a hole from the valence-band top, which frees 3.81 eV. The atoms then move, by 1.4 amu^½ Å in mass-weighted distance, and give 0.69 eV to phonons, so the emission peaks at 3.12 eV. Of that relaxation, 0.19 eV is the correction for the cell's size, mostly for the ions' polarisation beyond it. The motion and its forces are only those within the cell. By the forces that set off that motion, the phonons' mean energy is 76 meV, and so the Huang–Rhys factor is 9.2. That makes the band 0.54 eV wide at half its height in the cold, and 0.57 eV at 300 K. The two states' parabolas cross 3.5 eV up, which is the classical barrier to capture without light. Any error in HSE06's gap passes into these energies.", "At a charge of 0 the electron is loosely trapped. In our tests such ones came out up to 1.1 eV deeper than in HSE06, so that charge's energy and levels aren't settled.", "These numbers aren't settled, and are only for information. With the Fermi level at the valence-band top, the formation energy came out at 3.19 eV at a charge of 0. A localised carrier's energy is from an orbital of the distorted cell without it, and moves with its band edge from r²SCAN to HSE06. Counted from the valence-band top, the runs put the level (+1/0) at 3.81 eV.", "N₂ is taken as no richer than at 1000 K and 1 bar, and all else is at 0 K. With the Fermi level less than 0.63 eV above the valence-band top its energy is below zero, so it would form until it had pushed the Fermi level back.", "Only the nearest neighbours are listed, so longer bonds may be left out. HSE06 often makes so wide a gap too narrow, by a few tenths of an eV or, in the widest, by over 2 eV, so levels may lie further from one edge or both than is given, and one just inside the true gap may be missed. The edges' error also passes into the formation energies of charged states, and of those with a shallow or localised carrier."]}, "run_times": {"this_property": ["Our DFT code, r²SCAN single point (8 atoms, 5×5×5 k-mesh): 7 s on 4 vCPUs (AMD EPYC).", "Our DFT code, HSE06 single point with band energies (8 atoms, 75 k-points, bands at 3 k-points): 24 s on 16 vCPUs (AMD EPYC).", "Our DFT code, r²SCAN single point with band energies (8 atoms, 245 k-points, bands at 4 k-points): 8 s on 4 vCPUs (AMD EPYC).", "Our DFT code, r²SCAN DFPT Γ-point phonons, permittivity and Born charges with their ground state (8 atoms, 5×5×5 k-mesh, further k-points of its own for the field's response): 4 s on one H100 GPU.", "pydefect, finite-size charge corrections, 14 runs: 2 to 4 s each on 4 vCPUs, summing to 33 s.", "Its runs, timed or not, include those on the perfect crystal, and any on an element, but not those behind its hull of competing phases."]}}